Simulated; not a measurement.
{"formula": "NbS3", "space_group": "P2_1/c", "property": "point defect", "of": {"defect": "Cl on S's site", "site": ["S", "4e", 0.1328, 0.0729, 0.9184]}, "method": {"name": "HSE06 supercell at one k-point, with the atoms held where r²SCAN+rVV10 left them after a search in PBEsol, and corrected for its size", "program": "VASP 6.6.1, with our DFT code for the band gap and the permittivities, our DFT code for the search for higher spins, and pydefect 0.10.1 for the correction"}, "notes": ["Only the nearest neighbours are listed, so longer bonds may be left out."], "caution": "The crystal's structure or ground state is in some doubt; see the notes after the results.", "structure": {"cell": {"a": 6.755, "b": 4.995, "c": 18.222, "beta": 90.07}, "sites": [["Nb", "4e", 0.0973, 0.1346, 0.1723], ["Nb", "4e", 0.3508, 0.6351, 0.3231], ["S", "4e", 0.1144, 0.6348, 0.2184], ["S", "4e", 0.1328, 0.0729, 0.9184], ["S", "4e", 0.1324, 0.6701, 0.9219], ["S", "4e", 0.3661, 0.135, 0.272], ["S", "4e", 0.3763, 0.1646, 0.5928], ["S", "4e", 0.3772, 0.5673, 0.5937]], "relaxed_in": "r²SCAN+rVV10", "starting_structure": "a calculated one from the Open Quantum Materials Database"}, "values": {"host_band_gap_eV": 1.1, "stable_charges": [1, 0, -1], "transition_levels": [{"charges": "+1/0", "above_valence_band_eV": null, "below_conduction_band_eV": null}, {"charges": "0/-1", "above_valence_band_eV": 0.62, "below_conduction_band_eV": 0.48}]}, "ground_state": {"method": "r²SCAN+rVV10", "program": "our DFT code", "energy_above_hull_meV_per_atom": 21, "magnetic_order": "none"}, "notes_on_the_results": {"notes": ["Charges from +1 to −1 were calculated, in a supercell of 128 atoms whose images lie 12.1 Å apart. There, at one mean-value k-point, away from Γ, VASP relaxed eleven defect structures with PBEsol, and then, with r²SCAN+rVV10, the best at each charge that the defect held. A relaxation stops, often at its first step in the second functional, once it is predicted to gain under 4 meV more in the first or 8 meV in the second, and that gain is counted. One that runs out of steps may have up to 50 meV left. The size correction (after Kumagai and Oba) uses a static permittivity of 6.5 to 13.2 by axis. Of three sites it is on the one that is lowest at a charge of +1, by 0.17 and 0.67 eV in PBEsol. Its other charges were started only there, and on another site its levels may differ. Of the six sites that S has, only three were calculated.", "VASP then ran HSE06 on three of the defect's structures and on the perfect cell, with the atoms held. Those are the states that were stable in r²SCAN or might become so, and the hybrid hasn't tested any other charge. The valence-band top is the perfect cell's highest level, moved by r²SCAN's step from its k-point to the true top, and the gap of 1.1 eV is HSE06's by our DFT code.", "As the Fermi level rises through the gap, the defect's charge goes from +1 to 0, then −1. (0/−1) lies 0.62 eV above the valence-band top and 0.48 eV below the conduction-band bottom.", "At a charge of +1, it has 2 Nb at 2.59 Å and 2 S at 2.72 to 2.82 Å, where S had 1 S at 2.01 Å and 2 Nb at 2.50 Å, and lies 0.4 Å off the site. At a charge of 0, with one unpaired electron and 72% of the atoms' spin on two Nb, it has 2 Nb at 2.60 Å and 3 S at 2.73 to 3.13 Å, where S had 1 S at 2.01 Å and 2 Nb at 2.50 Å, and lies 0.4 Å off the site. At a charge of −1, it has 2 Nb at 2.60 Å and 2 S at 2.72 to 2.80 Å, where S had 1 S at 2.01 Å and 2 Nb at 2.50 Å, and lies 0.4 Å off the site.", "Where a closed shell's last filled and first empty orbitals lay close in energy and were at least partly localised, our DFT code relaxed it in r²SCAN+rVV10 both without spin and as a triplet. For the charge of +1, where they lay 0.20 eV apart, the triplet puts a hole into the valence band, and so isn't counted as a state of the defect; its total energy is 0.02 eV higher than the closed shell's. With the true, wider gap the defect might hold such a triplet, so the spin at +1 is unsure in r²SCAN+rVV10. Our DFT code then ran HSE06 on both spins, each held at its own structure in r²SCAN+rVV10. In HSE06 the triplet at +1 is 0.07 eV higher than the closed shell. That is too near for HSE06 to settle the spin. At the closed shell's structure instead, the triplet lies 0.31 eV higher than the closed shell. No state with opposed spins and no net moment was sought.", "At a charge of −1 the extra electrons spread widely from each of the search's usual starting structures that settled in PBEsol, whose conduction band lies too low. So three distorted starting structures were relaxed again at a k-point where that band lies 0.27 eV higher. The lowest structure that kept those electrons localised was relaxed in r²SCAN+rVV10 at the usual k-point, and kept them there too.", "At one or more charges, the potentials at the distant atoms, on which the correction for the supercell's size is aligned, disagree among themselves. So that correction is unusually uncertain there, and the values that it's likeliest to spoil aren't given.", "The remaining notes are on the crystal's structure and ground state.", "The crystal lies 21 meV per atom above another structure of this formula, one from the Materials Project in space group P2_1/m.", "In r²SCAN+rVV10, a gap as narrow as this crystal's is often half the real one, or less."], "on_the_method": {"known_error": "Twenty donors' levels were 0.13 eV from measured ones on average, but the eight deeper than 0.1 eV were 0.3 off and the worst 1.2."}}, "run_times": {"this_property": ["Our DFT code, r²SCAN single point (32 atoms, 16 k-points): 17 s on 4 vCPUs (AMD EPYC).", "Our DFT code, r²SCAN single point (32 atoms, 60 k-points): 17 s on 16 vCPUs (AMD EPYC).", "Our DFT code, r²SCAN single point with band energies, 3 runs (32 atoms, 40 k-points): from 16 s (bands at 9 k-points) to 35 s (bands at 97 k-points) on 16 vCPUs (AMD EPYC), summing to 74 s.", "Our DFT code, HSE06 single point with band energies (32 atoms, 24 k-points, bands at 2 k-points): 5.5 min on 32 vCPUs (AMD EPYC).", "Our DFT code, r²SCAN single point with band energies (32 atoms, 36 k-points, bands at 4 k-points): 10 s on 16 vCPUs (AMD EPYC).", "Our DFT code, r²SCAN DFPT Γ-point phonons, permittivity and Born charges with their ground state (32 atoms, 60 k-points, further k-points of its own for the field's response): 9.7 min on 16 vCPUs (AMD EPYC).", "pydefect, finite-size charge corrections, 17 runs: 2 to 4 s each on 4 vCPUs, summing to 54 s.", "Our DFT code, r²SCAN+rVV10 relaxation of a supercell's atoms, to compare its spins (128 atoms, 1 k-point, 3 steps): 2.8 min on 4 vCPUs (Intel Xeon).", "Our DFT code, r²SCAN+rVV10 relaxation of a supercell's atoms, to compare its spins (128 atoms, 1 k-point, spin-polarised, 4 steps): 2.6 min on 16 vCPUs (Intel Xeon).", "Our DFT code, HSE06 single point of a supercell, to compare its spins, 2 runs (128 atoms, 1 k-point): 14 min and 90 min (spin-polarised) on 4 vCPUs (Intel Xeon).", "Our DFT code, HSE06 single point of a supercell, to compare its spins (128 atoms, 1 k-point, spin-polarised): 4.7 min on 16 vCPUs (Intel Xeon).", "Its runs, timed or not, include those on the perfect crystal, and the semilocal search for the defect's structures."]}}